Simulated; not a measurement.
{"material": "amorphous SiO₂/largely crystalline HfO₂ with an oxide layer of 75% W and 25% Lu", "family": "dipole layers between amorphous silica and largely crystalline hafnia", "design": {"dopant": "Lu", "codopant": "W", "share": 75}, "added_cations_1e14_per_cm2": {"Lu": 1.81, "W": 5.44}, "method": "Learned potentials made this structure. NEP89 quenched the two films, and PET-MAD relaxed them, and then, with every mass set to 25 u, melted the middle of the stack at 5000 K, held it at 3200 K for 4.5 ps, cooled it to 1400 K in 9 ps and then to 100 K, and relaxed it. r²SCAN at 500 eV (PAW, Γ point, dipole correction) then relaxed it for up to 12 steps, towards 0.12 eV/Å. Atoms tagged 0 stayed where the potentials put them, and those tagged 2 moved as one body. The undoped stacks' and crystalline oxides' values were calculated beforehand in the DFT code, with the same PAW files. A threshold shift is the vacuum step of a blank, which is the same stack with a layer of HfO₂, less this stack's.", "check_against_measurements": "This method missed its check: for six elements, differences between mean shifts were 0.32 V off, where 0.25 was allowed and predicting no change gives 0.44. That supports a large change's direction, and not its size. The other quantities are unchecked. No measured shift was compared for Lu. No measured shift was compared for W.", "limits": "There is no silicon channel, gate metal or fixed charge, and the layer was put at the interface by hand. The potentials have no explicit long-range electrostatics. PET-MAD's energies favour large dipoles more than r²SCAN's do, so it probably exaggerates differences between layers. The slab's free faces can set its gap. The melt's height is fixed by an assumed volume for each oxide, which the added thickness mostly repeats.", "note": "This is one small glass. Its step scatters from glass to glass by 0.6 to 1.2 V, depending on the layer, so only the mean of many is a prediction. A state's shares are as the DFT code divides it among the atoms, and another division would give other shares.", "zero_of_the_shifts": "The blank only adds HfO₂ to HfO₂, which should shift nothing, yet its vacuum step lies 0.26 ± 0.05 V from that of the stack with no layer, for an unknown cause. So the zero of these shifts is unsure by about that much, and those from the blank were mostly more negative than the measured ones. This layer's mean shift is negative from the blank and positive from the stack with no layer, so the calculation doesn't show which way it moves a threshold.", "threshold_shift_of_all_cells_V": {"mean": -0.038, "standard_error": 0.074, "cells": 126, "mean_from_the_stack_with_no_layer": 0.243}, "r2SCAN": {"vacuum_step_hafnia_less_silica_eV": -1.413, "slab_gap_eV": 3.323, "highest_filled_state_shares": {"O": 0.92, "Si": 0.0, "Hf": 0.03, "W": 0.03, "Lu": 0.02}, "lowest_empty_state_shares": {"O": 0.38, "Si": 0.0, "Hf": 0.04, "W": 0.56, "Lu": 0.01}, "threshold_shift_V": -0.206, "largest_force_left_eV_per_angstrom": 0.086, "dopants": {"Lu": {"effective_coordination_number": 5.35, "oxygen_bond_angstrom": 2.22, "share_of_its_oxygens_on_Si": 0.1, "share_of_its_oxygens_on_Hf": 0.7}, "W": {"effective_coordination_number": 4.38, "oxygen_bond_angstrom": 1.831, "share_of_its_oxygens_on_Si": 0.14, "share_of_its_oxygens_on_Hf": 0.66}}, "Si_O_Si_bridges": 45, "oxygens_on_one_Si": 6, "O_O_bonds": 0}, "structure_from_the_learned_potentials": {"cell_angstrom": [10.5, 10.5, 31.0], "elements": "O O O O O O Si Si O Si Si O Si Si O O O Si O O O O O Si O Si O O O O O O Si O O Si Si Si O Si O O O O Si O O O Si O O Si Si Si O Si O O O Si O Si O O O Si O O O Si O O O Hf O Hf O O Hf O O O O O Hf Hf O O O O O O Hf O Hf O O O O Hf O O O O O O Hf Hf Hf Hf O O Hf O O O Hf Hf O O O Hf O O O Hf Hf Hf O Hf O O O Hf Hf O O Hf O O O O O Hf O O W O O O O O O O O Lu W O Lu O W O W W O W O O O O O O O", "tags": "01001011010111000000111110000110010111011001010100001110001000111111111121122112221212221211211211112221111212112222212221212222212112111211211111111111111111111111111111111", "positions_angstrom": [[6.141, 8.973, 7.731], [0.092, 4.22, 12.635], [9.391, 1.949, 9.491], [10.166, 5.298, 6.685], [0.756, 7.759, 10.357], [6.963, 2.756, 8.843], [8.327, 3.21, 9.656], [5.69, 8.792, 13.431], [1.742, 6.793, 5.913], [4.832, 8.753, 10.787], [8.683, 5.002, 7.291], [8.586, 0.25, 11.475], [7.248, 2.733, 12.525], [3.312, 1.624, 12.919], [5.403, 3.307, 6.885], [3.148, 7.397, 8.089], [1.824, 9.548, 8.414], [3.17, 6.574, 6.685], [3.683, 3.306, 8.863], [4.172, 9.455, 9.48], [6.399, 1.576, 11.743], [8.068, 2.031, 13.76], [8.8, 7.723, 11.514], [3.476, 3.34, 10.49], [4.688, 7.173, 10.53], [0.199, 6.823, 6.435], [8.494, 9.266, 7.007], [4.538, 7.1, 5.956], [6.724, 8.22, 5.435], [0.438, 1.705, 11.899], [2.362, 2.947, 13.223], [7.877, 6.436, 7.069], [0.592, 8.653, 9.001], [1.899, 3.698, 10.768], [10.077, 9.801, 9.484], [9.043, 0.421, 9.925], [10.417, 7.963, 11.745], [6.992, 0.067, 11.764], [7.638, 0.006, 9.245], [7.657, 6.72, 12.127], [6.536, 7.44, 13.054], [3.407, 5.007, 6.936], [8.854, 4.558, 8.864], [0.354, 6.848, 12.85], [5.357, 8.448, 6.374], [8.49, 5.712, 13.105], [4.016, 9.436, 6.716], [3.737, 1.955, 11.332], [8.147, 7.855, 6.225], [7.968, 3.675, 6.605], [6.979, 1.038, 6.898], [7.304, 10.127, 7.718], [1.173, 3.158, 12.125], [5.355, 5.724, 10.35], [10.266, 0.591, 14.178], [4.506, 4.257, 7.852], [0.11, 7.644, 7.837], [5.345, 5.358, 8.765], [6.317, 9.399, 10.858], [3.329, 9.028, 8.164], [9.567, 7.525, 5.457], [6.842, 2.643, 7.233], [8.069, 3.41, 11.26], [10.312, 5.324, 14.996], [5.234, 8.909, 14.957], [0.674, 0.38, 12.851], [4.477, 4.534, 11.037], [10.305, 2.437, 21.816], [6.858, 5.901, 10.964], [10.076, 5.532, 13.392], [2.276, 0.353, 13.055], [4.424, 8.942, 12.373], [10.357, 3.616, 25.563], [2.963, 5.76, 18.529], [10.488, 7.589, 20.742], [10.356, 10.307, 24.037], [5.106, 9.188, 23.75], [6.833, 5.48, 21.868], [5.376, 3.574, 19.554], [5.105, 6.466, 23.551], [5.106, 3.937, 23.741], [6.854, 3.617, 25.56], [9.373, 2.079, 19.603], [8.606, 9.192, 23.744], [5.028, 6.553, 21.445], [6.856, 5.055, 24.031], [10.358, 6.423, 25.502], [10.354, 1.173, 25.514], [1.999, 2.778, 20.566], [1.605, 9.187, 23.746], [10.37, 5.258, 21.902], [4.856, 5.504, 19.75], [1.605, 7.714, 25.134], [3.362, 5.402, 21.994], [8.12, 1.952, 17.988], [8.607, 3.942, 23.748], [8.329, 9.559, 15.289], [2.002, 0.465, 19.425], [6.631, 6.512, 17.467], [5.467, 7.951, 16.742], [5.113, 1.216, 23.553], [8.606, 6.469, 23.548], [3.353, 8.863, 25.565], [7.046, 1.272, 16.256], [8.851, 4.81, 19.916], [4.294, 1.793, 19.57], [5.163, 0.996, 21.362], [1.606, 2.468, 25.139], [8.594, 6.312, 21.264], [5.105, 7.716, 25.137], [1.923, 5.247, 16.892], [10.408, 10.427, 21.895], [10.358, 5.053, 24.031], [3.356, 6.42, 25.506], [1.61, 6.464, 23.548], [10.354, 8.864, 25.561], [3.356, 10.301, 24.036], [8.111, 5.426, 17.991], [6.855, 6.423, 25.505], [6.856, 8.865, 25.563], [8.607, 1.221, 23.553], [1.514, 1.098, 21.488], [1.608, 3.935, 23.744], [8.453, 7.16, 19.354], [3.357, 3.614, 25.562], [3.357, 5.053, 24.032], [8.605, 7.719, 25.133], [5.107, 2.469, 25.135], [3.358, 1.172, 25.506], [8.786, 1.011, 21.306], [1.602, 1.214, 23.556], [9.501, 1.178, 16.67], [3.316, 7.66, 20.781], [6.856, 10.307, 24.038], [0.091, 3.709, 20.312], [1.059, 3.139, 18.289], [6.919, 0.109, 21.903], [8.606, 2.469, 25.14], [6.626, 7.889, 20.965], [3.317, 0.263, 21.929], [6.86, 1.174, 25.514], [5.132, 9.797, 20.11], [5.96, 2.808, 21.246], [1.698, 6.57, 21.453], [0.268, 9.435, 12.271], [9.342, 3.782, 17.293], [5.977, 4.507, 15.034], [8.675, 9.706, 20.26], [4.49, 9.732, 17.293], [3.99, 7.308, 17.866], [1.632, 7.635, 18.66], [0.942, 2.939, 15.572], [7.067, 0.872, 19.385], [7.504, 4.708, 15.854], [1.515, 5.322, 19.894], [4.902, 0.883, 15.912], [8.651, 0.725, 15.145], [10.001, 9.198, 18.033], [3.336, 9.17, 18.973], [5.106, 3.271, 15.912], [2.577, 2.126, 18.62], [3.04, 1.509, 17.048], [10.283, 7.7, 18.771], [6.961, 9.35, 19.798], [4.474, 1.35, 13.951], [0.425, 4.293, 16.426], [6.955, 3.616, 18.364], [6.838, 8.932, 18.098], [9.962, 6.33, 17.542], [3.595, 3.802, 18.428], [6.31, 3.875, 13.281], [5.144, 6.056, 15.274], [6.75, 10.03, 13.265]]}, "structure_after_r2SCAN": {"cell_angstrom": [10.5, 10.5, 31.0], "elements": "O O O O O O Si Si O Si Si O Si Si O O O Si O O O O O Si O Si O O O O O O Si O O Si Si Si O Si O O O O Si O O O Si O O Si Si Si O Si O O O Si O Si O O O Si O O O Si O O O Hf O Hf O O Hf O O O O O Hf Hf O O O O O O Hf O Hf O O O O Hf O O O O O O Hf Hf Hf Hf O O Hf O O O Hf Hf O O O Hf O O O Hf Hf Hf O Hf O O O Hf Hf O O Hf O O O O O Hf O O W O O O O O O O O Lu W O Lu O W O W W O W O O O O O O O", "tags": "01001011010111000000111110000110010111011001010100001110001000111111111121122112221212221211211211112221111212112222212221212222212112111211211111111111111111111111111111111", "positions_angstrom": [[6.141, 8.973, 7.731], [0.045, 4.117, 12.599], [9.391, 1.949, 9.491], [10.166, 5.298, 6.685], [0.789, 7.747, 10.335], [6.963, 2.756, 8.843], [8.328, 3.208, 9.648], [5.716, 8.775, 13.39], [1.742, 6.793, 5.913], [4.84, 8.741, 10.773], [8.683, 5.002, 7.291], [8.602, 0.226, 11.468], [7.257, 2.707, 12.497], [3.318, 1.585, 12.861], [5.403, 3.307, 6.885], [3.148, 7.397, 8.089], [1.824, 9.548, 8.414], [3.17, 6.574, 6.685], [3.683, 3.306, 8.863], [4.172, 9.455, 9.48], [6.411, 1.554, 11.701], [8.08, 2.013, 13.727], [8.82, 7.681, 11.466], [3.467, 3.339, 10.48], [4.679, 7.165, 10.524], [0.199, 6.823, 6.435], [8.494, 9.266, 7.007], [4.538, 7.1, 5.956], [6.724, 8.22, 5.435], [0.464, 1.619, 11.816], [2.339, 2.88, 13.179], [7.877, 6.436, 7.069], [0.592, 8.653, 9.001], [1.886, 3.674, 10.747], [10.077, 9.801, 9.484], [9.049, 0.422, 9.921], [10.434, 7.904, 11.714], [7.006, 0.048, 11.735], [7.638, 0.006, 9.245], [7.67, 6.695, 12.089], [6.564, 7.428, 13.022], [3.407, 5.007, 6.936], [8.854, 4.558, 8.864], [0.384, 6.748, 12.763], [5.357, 8.448, 6.374], [8.493, 5.679, 13.061], [4.016, 9.436, 6.716], [3.75, 1.943, 11.291], [8.147, 7.855, 6.225], [7.968, 3.675, 6.605], [6.979, 1.038, 6.898], [7.304, 10.127, 7.718], [1.154, 3.089, 12.078], [5.342, 5.715, 10.349], [10.316, 0.587, 14.131], [4.506, 4.257, 7.852], [0.11, 7.644, 7.837], [5.345, 5.358, 8.765], [6.335, 9.363, 10.84], [3.329, 9.028, 8.164], [9.567, 7.525, 5.457], [6.842, 2.643, 7.233], [8.072, 3.403, 11.245], [10.331, 5.296, 14.926], [5.266, 8.889, 14.913], [0.704, 0.32, 12.801], [4.452, 4.538, 11.039], [10.361, 2.496, 21.738], [6.851, 5.881, 10.941], [10.076, 5.463, 13.329], [2.308, 0.292, 12.983], [4.438, 8.938, 12.356], [10.412, 3.693, 25.473], [3.004, 5.783, 18.419], [10.564, 7.634, 20.626], [10.41, 10.383, 23.947], [5.161, 9.265, 23.66], [6.896, 5.537, 21.782], [5.412, 3.593, 19.425], [5.16, 6.543, 23.461], [5.161, 4.013, 23.651], [6.909, 3.694, 25.47], [9.446, 2.094, 19.519], [8.66, 9.268, 23.654], [5.086, 6.576, 21.341], [6.91, 5.132, 23.941], [10.413, 6.499, 25.412], [10.408, 1.25, 25.424], [2.053, 2.816, 20.471], [1.66, 9.263, 23.656], [10.44, 5.312, 21.812], [4.906, 5.514, 19.66], [1.66, 7.791, 25.044], [3.412, 5.456, 21.902], [8.173, 1.978, 17.909], [8.661, 4.018, 23.658], [8.389, 9.538, 15.249], [2.041, 0.499, 19.34], [6.721, 6.54, 17.367], [5.536, 7.972, 16.693], [5.168, 1.292, 23.463], [8.66, 6.545, 23.458], [3.408, 8.939, 25.475], [7.106, 1.262, 16.21], [8.895, 4.806, 19.849], [4.333, 1.814, 19.46], [5.207, 1.065, 21.267], [1.66, 2.544, 25.049], [8.661, 6.329, 21.163], [5.16, 7.792, 25.047], [1.975, 5.264, 16.788], [10.457, 10.481, 21.809], [10.413, 5.13, 23.941], [3.411, 6.496, 25.416], [1.665, 6.54, 23.458], [10.409, 8.94, 25.471], [3.41, 10.377, 23.946], [8.173, 5.433, 17.901], [6.91, 6.5, 25.415], [6.911, 8.941, 25.473], [8.662, 1.298, 23.463], [1.563, 1.141, 21.398], [1.662, 4.011, 23.654], [8.539, 7.149, 19.263], [3.412, 3.69, 25.472], [3.412, 5.129, 23.942], [8.66, 7.795, 25.043], [5.162, 2.546, 25.045], [3.413, 1.248, 25.416], [8.84, 1.068, 21.22], [1.657, 1.291, 23.466], [9.562, 1.164, 16.627], [3.373, 7.695, 20.672], [6.911, 10.383, 23.948], [0.145, 3.745, 20.225], [1.1, 3.169, 18.191], [6.965, 0.176, 21.812], [8.661, 2.545, 25.05], [6.663, 7.926, 20.852], [3.37, 0.325, 21.842], [6.915, 1.251, 25.424], [5.169, 9.858, 20.027], [5.951, 2.895, 21.152], [1.756, 6.615, 21.359], [0.27, 9.361, 12.285], [9.388, 3.774, 17.218], [5.999, 4.477, 14.983], [8.708, 9.767, 20.172], [4.559, 9.761, 17.233], [4.073, 7.325, 17.813], [1.695, 7.667, 18.522], [0.986, 2.933, 15.507], [7.092, 0.95, 19.322], [7.535, 4.69, 15.78], [1.566, 5.37, 19.793], [4.954, 0.888, 15.845], [8.712, 0.704, 15.103], [10.025, 9.183, 17.916], [3.381, 9.196, 18.887], [5.158, 3.23, 15.893], [2.611, 2.154, 18.529], [3.07, 1.528, 16.962], [10.349, 7.694, 18.654], [6.992, 9.413, 19.735], [4.49, 1.339, 13.885], [0.474, 4.292, 16.358], [7.017, 3.645, 18.276], [6.904, 8.963, 18.044], [10.029, 6.311, 17.434], [3.627, 3.824, 18.328], [6.304, 3.85, 13.227], [5.16, 6.017, 15.231], [6.766, 10.018, 13.238]]}, "run_times": ["melt and quench of 2 cells with the learned potential PET-MAD, 64 runs (173 atoms): 2,756 to 6,761 s each on 4 vCPUs (AMD EPYC, Intel Xeon).", "r²SCAN relaxation, 127 runs (173 atoms): 136 to 1,190 s each on 16 vCPUs (AMD EPYC, Intel Xeon).", "HSE06 single point, 4 runs (173 atoms): 491 to 932 s each on 16 vCPUs (AMD EPYC, Intel Xeon)."]}